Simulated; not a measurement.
{"formula": "Hf2Pt2InBi", "space_group": "I-42d", "property": "band gap", "method": {"name": "HSE06, without phonons or spin–orbit coupling, but for the values that name the coupling", "program": "dft", "known_error": "In our tests on nine compounds of Pd, Pt or Ir without moments, none an oxide, fluoride or chloride, HSE06 missed the measured gap by 0.3 eV on average, either way."}, "notes": ["The change that spin–orbit coupling makes to the gap is from HSE06 made self-consistent with it."], "values": {"band_gap_eV": 1.05, "gap_type": "direct", "valence_top_at": "Γ", "conduction_bottom_at": "Γ", "least_direct_gap_eV": 1.05, "band_gap_with_spin_orbit_eV": 0.95, "least_direct_gap_with_spin_orbit_eV": 0.95}, "structure": {"cell": {"a": 6.408, "c": 12.845}, "sites": [["Hf", "8c", 0, 0, 0.2445], ["Pt", "8d", 0.2455, 0.25, 0.125], ["In", "4a", 0, 0, 0], ["Bi", "4b", 0, 0, 0.5]], "relaxed_in": "r²SCAN", "starting_structure": "a calculated one from the Open Quantum Materials Database"}, "ground_state": {"method": "r²SCAN", "program": "dft", "energy_above_hull_meV_per_atom": 0, "band_gap_eV": 0.9, "band_gap_with_spin_orbit_eV": 0.8, "magnetic_order": "none"}, "notes_on_the_results": {"notes": ["The coupling changes the ground state's gap, and its direct gaps on average, by so little that the bands are taken not to be inverted by it."]}, "run_times": {"this_property": ["HSE06 single point with band energies, 2 runs (12 atoms): 58 s (32 k-points, bands at 2 k-points) and 1.8 min (75 k-points, bands at 4 k-points) on 16 vCPUs (AMD EPYC).", "HSE06+SOC single point with band energies (12 atoms, 75 k-points, bands at 2 k-points): 16 min on 16 vCPUs (AMD EPYC).", "Together these used 5.0 vCPU-hours."]}}